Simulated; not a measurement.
{"formula": "C20H20F6PS12", "space_group": "P1", "property": "plasma frequency and Fermi velocity", "method": {"name": "r²SCAN+rVV10", "program": "The DFT code and BoltzTraP2 26.3.1", "known_error": "In our tests on 28 metals, its plasma frequencies missed the measured ones by 13% in the median and were mostly too high, most of all in the magnets Fe and FeSn, at 1.7 and 2.6 times the measured."}, "notes": ["BoltzTraP2 interpolated the bands from 464 irreducible k-points. The sums over the Fermi surface are at 300 K, without spin–orbit coupling. The plasma frequency is Drude's, unscreened. All electrons are taken to have one mean free path λ, which isn't calculated. Correlations that make electrons heavier are left out."], "caution": "Some of these results are doubtful; see the notes after them.", "values": {"plasma_frequency_eV": 0.68, "rms_fermi_velocity_1e5_m_per_s": 1.44, "resistivity_times_mean_free_path_1e-16_ohm_m2": 160, "lowest_plasma_frequency_eV": 0.03, "highest_plasma_frequency_eV": 1.15, "resistivity_times_mean_free_path_along_best_axis_1e-16_ohm_m2": 55.9, "resistivity_times_mean_free_path_along_worst_axis_1e-16_ohm_m2": null}, "structure": {"cell": {"a": 6.586, "b": 8.54, "c": 13.896, "alpha": 104.3, "beta": 92.86, "gamma": 109.76}, "sites": [["C", "1a", 0, 0, 0], ["C", "1a", 0.0039, 0.9, 0.077], ["C", "1a", 0.1096, 0.0278, 0.8119], ["C", "1a", 0.1411, 0.1181, 0.647], ["C", "1a", 0.1979, 0.4885, 0.0264], ["C", "1a", 0.2046, 0.152, 0.5597], ["C", "1a", 0.229, 0.9414, 0.132], ["C", "1a", 0.2201, 0.2142, 0.3882], ["C", "1a", 0.3621, 0.5049, 0.8648], ["C", "1a", 0.3797, 0.4535, 0.0386], ["C", "1a", 0.3991, 0.1781, 0.406], ["C", "1a", 0.4133, 0.5378, 0.7758], ["C", "1a", 0.4303, 0.6395, 0.6152], ["C", "1a", 0.4636, 0.73, 0.3409], ["C", "1a", 0.5693, 0.7514, 0.4465], ["C", "1a", 0.6219, 0.6169, 0.6328], ["C", "1a", 0.6306, 0.801, 0.2756], ["C", "1a", 0.6982, 0.6339, 0.4445], ["C", "1a", 0.7673, 0.9435, 0.9496], ["C", "1a", 0.929, 0.0658, 0.7943], ["H", "1a", 0.0643, 0.1391, 0.0366], ["H", "1a", 0.0889, 0.4953, 0.0815], ["H", "1a", 0.1737, 0.2455, 0.3216], ["H", "1a", 0.2164, 0.8775, 0.1917], ["H", "1a", 0.3109, 0.0805, 0.1655], ["H", "1a", 0.3337, 0.8969, 0.0821], ["H", "1a", 0.3476, 0.7974, 0.3478], ["H", "1a", 0.3672, 0.5927, 0.306], ["H", "1a", 0.4388, 0.4268, 0.1046], ["H", "1a", 0.5179, 0.175, 0.3551], ["H", "1a", 0.5479, 0.7949, 0.204], ["H", "1a", 0.5954, 0.4986, 0.4113], ["H", "1a", 0.6655, 0.9659, 0.0074], ["H", "1a", 0.6746, 0.8865, 0.4813], ["H", "1a", 0.7051, 0.8064, 0.9085], ["H", "1a", 0.7316, 0.9365, 0.3114], ["H", "1a", 0.7371, 0.7269, 0.2594], ["H", "1a", 0.8296, 0.6666, 0.3997], ["H", "1a", 0.8996, 0.9339, 0.131], ["H", "1a", 0.9259, 0.7608, 0.0399], ["P", "1a", 0.8233, 0.34, 0.2155], ["S", "1a", 0.0548, 0.2176, 0.4811], ["S", "1a", 0.1295, 0.5216, 0.9135], ["S", "1a", 0.1835, 0.9566, 0.9103], ["S", "1a", 0.2442, 0.5896, 0.6987], ["S", "1a", 0.2927, 0.0538, 0.7246], ["S", "1a", 0.3401, 0.7037, 0.5175], ["S", "1a", 0.4462, 0.1381, 0.5193], ["S", "1a", 0.5273, 0.4445, 0.9391], ["S", "1a", 0.6531, 0.5308, 0.7316], ["S", "1a", 0.7242, 0.0676, 0.8679], ["S", "1a", 0.8385, 0.6565, 0.5652], ["S", "1a", 0.9032, 0.1364, 0.6883], ["F", "1a", 0.0537, 0.3163, 0.1959], ["F", "1a", 0.5939, 0.3647, 0.2351], ["F", "1a", 0.7137, 0.1364, 0.207], ["F", "1a", 0.7537, 0.299, 0.0961], ["F", "1a", 0.8919, 0.3804, 0.335], ["F", "1a", 0.9357, 0.5441, 0.224]], "relaxed_in": "r²SCAN+rVV10", "starting_structure": "a measured one from the Crystallography Open Database"}, "ground_state": {"method": "r²SCAN+rVV10", "program": "dft", "energy_above_hull_meV_per_atom": 146, "magnetic_order": "none"}, "notes_on_the_results": {"notes": ["The plasma frequency is 1.15 eV along b, 0.24 at 8° from the normal to the bc plane and 0.03 normal to the ab plane, with a root mean square of 0.68. On their own k-mesh, these sums have 0.10 states per eV and atom at the Fermi level.", "The resistivity times λ is 55.9 × 10⁻¹⁶ Ω m² along b, 1200 at 8° from the normal to the bc plane and 58000 normal to the ab plane, with a harmonic mean of 160. A product of over 999 isn't given as a value, since it is only rough, and the k-mesh's noise can make it far too low.", "A plasma frequency under 0.2 eV may be mostly the k-mesh's noise.", "Its free electrons move almost only along one direction. Such a metal often opens a gap by a Peierls distortion, which needs a larger cell or less symmetry than the relaxation allows.", "The remaining notes are on the crystal's structure and ground state.", "The ground state's Fermi level lies about 0.7 eV above a gap of about 0.4 eV, with 3 electrons between them for every 59 atoms, and about 0.1 eV below a gap of about 1.5 eV, with 1 hole between them for every 59 atoms."]}, "run_times": {"this_property": ["r²SCAN+rVV10 single point with band energies, 5 runs (59 atoms, 80 k-points): from 97 s (bands at 62 k-points) to 4.7 min (bands at 320 k-points) on 16 vCPUs, summing to 15 min.", "BoltzTraP2, band interpolation and Boltzmann transport, 3 runs (59 atoms, 2 bands): from 2 s (62 irreducible k-points) to 2 s (464 irreducible k-points) on 4 vCPUs (AMD EPYC), summing to 6 s.", "Together these used 3.9 vCPU-hours."]}}